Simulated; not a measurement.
{"formula": "Sr2TaVO6", "space_group": "I4/m", "property": "electric field gradients and quadrupole couplings", "method": {"name": "r²SCAN+U (U = 1 eV on V)", "program": "dft", "known_error": "In our tests on 74 crystals, none a known magnet or with a U, 83 quadrupole couplings lay typically 10% from the measured ones, but small ones can be far off, and in four salts with nearly degenerate d orbitals Fe's Mössbauer splittings were mostly 1.6 to 3 times too large."}, "notes": ["The gradients are for atoms at rest. Vzz is the tensor's principal value of largest size. A coupling is the size of eQVzz/h, for the isotope's tabulated quadrupole moment Q (Stone, IAEA, INDC(NDS)-0833, 2021). A site's number counts its element's sites in the structure's order.", "Spin–orbit coupling is left out, which can move the gradients at and beside Ta. In our tests it moved some heavy elements' by next to nothing, and Bi's in Bi₂Se₃ by over half.", "The gradients are those of the magnetic state, whose order, uneven filling of the orbitals or slight distortion can give a site a gradient or an asymmetry that the structure's symmetry forbids. Where it makes a site's atoms differ, the largest is given. An NQR line leaves out the hyperfine field of that order, which would split it.", "The remaining notes are on the crystal's structure and ground state.", "In our tests on oxides, the gap in r²SCAN with a U missed measured ones by 0.5 eV on average, and was about as often too wide as too narrow.", "r²SCAN+U can choose the wrong magnetic order, or give one to a crystal that really has none.", "With a U, an order of the d orbitals can distort a crystal far more than it really does."], "caution": "Some of these results are doubtful; see the notes after them.", "values": {"sites": {"Sr": {"Vzz_1e21_V_per_m2": -2.54, "asymmetry": 0.0, "isotope": "87Sr", "quadrupole_coupling_size_MHz": 18.8, "highest_NQR_line_MHz": 3.13}, "Ta": {"Vzz_1e21_V_per_m2": -4.17, "asymmetry": 0.0, "isotope": "181Ta", "quadrupole_coupling_size_MHz": 320, "highest_NQR_line_MHz": 68.6}, "V": {"Vzz_1e21_V_per_m2": -7.91, "asymmetry": 0.0, "Vzz_axis": "along c (towards a neighbouring O)", "isotope": "51V", "quadrupole_coupling_size_MHz": 9.94, "highest_NQR_line_MHz": 2.13}, "O1": {"Vzz_1e21_V_per_m2": 1.74, "asymmetry": 0.0, "isotope": "17O", "quadrupole_coupling_size_MHz": 1.08, "highest_NQR_line_MHz": 0.324}, "O2": {"Vzz_1e21_V_per_m2": 1.95, "asymmetry": 0.83, "isotope": "17O", "quadrupole_coupling_size_MHz": 1.21, "highest_NQR_line_MHz": 0.329}}}, "structure": {"cell": {"a": 5.548, "c": 8.092}, "sites": [["Sr", "4d", 0, 0.5, 0.25], ["Ta", "2a", 0, 0, 0], ["V", "2b", 0, 0, 0.5], ["O", "4e", 0, 0, 0.2447], ["O", "8h", 0.2141, 0.2861, 0]], "relaxed_in": "r²SCAN+U (U = 1 eV on V)", "starting_structure": "a calculated one from the Materials Project"}, "ground_state": {"method": "r²SCAN+U", "program": "dft", "energy_above_hull_meV_per_atom": 0, "magnetic_order": "antiferromagnetic"}, "notes_on_the_results": {"notes": ["By Löwdin's projections, V's d orbitals hold 3.26 electrons, and dxy + dx²−y² − (dxz + dyz)/2 − dz² is −0.71, with z along the axis of Vzz. These counts move charge from anions to cations, so they compare only between sites with like neighbours, and to about 0.03 electron. A positive imbalance makes Vzz more positive, but uneven p orbitals, which aren't counted, often outweigh it.", "Where the asymmetry is near 1, Vzz's sign and axis say little.", "The remaining notes are on the crystal's structure and ground state.", "The crystal's relaxation began in space group I4/mmm with 10 atoms in the primitive cell, and didn't keep that symmetry.", "The electrons with a U may settle in several states, and this is the lowest that a search found in this cell."]}, "run_times": {"this_property": ["r²SCAN+U single point with electric field gradients (20 atoms, 192 k-points, spin-polarised): 96 s on 16 vCPUs (Intel Xeon).", "r²SCAN+U single point (20 atoms, 192 k-points, spin-polarised): 2.1 min on 16 vCPUs (Intel Xeon).", "Together these used 59 vCPU-minutes."]}}